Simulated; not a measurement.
{"formula": "Eu2VMoO8", "space_group": "I-4", "property": "relaxed structure and formation energy", "method": {"name": "r²SCAN", "program": "dft", "known_error": "On oxides and halides in our tests, it missed measured formation enthalpies by 0.07 eV per atom and volumes by 1% on average. Its competing phases and elements may have used any of our builds. Put on one zero, their energies agreed within 0.13 meV per atom in nine of ten, but about one magnetic run in fifty ended in another state."}, "notes": ["A learned potential took the relaxation's first steps, and DFT finished it. No distortion of lower symmetry was looked for, except any that an order of spins or orbitals brings, so the crystal may be unstable against one.", "The hull is built from a list of measured and predicted phases of these elements, in the same method. Most of those were relaxed by a learned potential and then loosely by DFT, which in a few left the potential's cell as it was.", "In our tests the cohesive energies of 22 transition metals missed by 0.4 eV per atom on average, and a compound carries its elements' errors in proportion.", "The states at the Fermi level are averaged over about 0.1 eV.", "A label such as Eu1 counts that element's sites, in the structure's order.", "Our list of phases has no other structure of this formula, so none was compared.", "r²SCAN can make the volume of a compound of divalent Eu 5% too small. It also binds trivalent Eu too weakly, by about 0.6 eV for each Eu atom beyond its usual error, in our test against measurement.", "r²SCAN can choose the wrong magnetic order in a metal."], "caution": "Some of these results are doubtful; see the notes after them.", "values": {"formation_energy_eV_per_atom": -2.925, "energy_above_hull_meV_per_atom": 0, "cohesive_energy_eV_per_atom": 6.04, "band_gap_eV": 0.0, "states_at_fermi_level_per_eV_per_atom": 0.84, "unenhanced_sommerfeld_coefficient_mJ_per_K2_per_mol_of_atoms": 1.97, "density_g_per_cm3": 6.06, "volume_Å3_per_atom": 13.21, "magnetic_order": "ferromagnetic", "kind_of_order_is_decided_in_this_method": false, "net_moment_μB_per_formula_unit": 13.0, "dimensions_of_bonding": 3, "is_polar": false, "nearest_neighbours_Å": {"V–O": 1.73, "Mo–O": 1.77, "Eu–O": 2.46}, "neighbours": {"Eu1": "8 O (4 at 2.46 and 4 at 2.51 Å) [EuO₈ triangular dodecahedron]", "Eu2": "8 O (4 at 2.47 and 4 at 2.51 Å) [EuO₈ triangular dodecahedron]", "V": "4 O at 1.73 Å [VO₄ tetrahedron]", "Mo": "4 O at 1.77 Å [MoO₄ tetrahedron, angles 106 to 116°]", "O1": "1 Mo at 1.77 Å and 2 Eu at 2.46 and 2.47 Å", "O2": "1 V at 1.73 Å and 2 Eu at 2.51 Å"}, "shortest_distances_of_other_pairs_Å": {"Eu–V": 3.7, "Eu–Mo": 3.7, "Eu–Eu": 3.9, "V–Mo": 3.9}, "lowest_mixture_of_other_formulas": [{"formula": "EuMoO4", "space_group": "I4_1/a", "share_of_atoms": 0.5, "formation_energy_eV_per_atom": -2.77, "structure_is_from": "the Materials Project"}, {"formula": "EuVO4", "space_group": "I4_1/amd", "share_of_atoms": 0.5, "formation_energy_eV_per_atom": -2.981, "structure_is_from": "the Materials Project"}], "energy_above_that_mixture_meV_per_atom": -50}, "structure": {"cell": {"a": 5.228, "c": 11.598}, "sites": [["Eu", "2a", 0, 0, 0], ["Eu", "2c", 0, 0.5, 0.25], ["V", "2b", 0, 0, 0.5], ["Mo", "2d", 0, 0.5, 0.75], ["O", "8g", 0.1393, 0.2476, 0.8308], ["O", "8g", 0.1443, 0.7653, 0.4179]], "relaxed_in": "r²SCAN", "before_relaxation": {"source": "a guess, made by putting other elements into another crystal's structure, and relaxing or resizing it with learned potentials", "space_group": "I-4", "cell": {"a": 5.212, "c": 11.604}, "sites": [["Eu", "2a", 0, 0, 0], ["Eu", "2c", 0, 0.5, 0.25], ["V", "2b", 0, 0, 0.5], ["Mo", "2d", 0, 0.5, 0.75], ["O", "8g", 0.1408, 0.2472, 0.8309], ["O", "8g", 0.1453, 0.7623, 0.4176]]}}, "notes_on_the_results": {"notes": ["Through its 8 O, each Eu shares edges with 4 Eu, and corners with 4 V and 4 Mo. Through its 4 O, V shares corners with 8 Eu. Through its 4 O, Mo shares corners with 8 Eu.", "The formation energy is relative to distorted bcc Eu (antiferromagnetic in r²SCAN), bcc V, bcc Mo and O₂ molecules.", "The relaxed crystal is itself among the listed phases, one built by analogy with a form of Gd₂GeMoO₈.", "Its Eu has a moment of about 6 μB, which marks it as trivalent, or nearly so. The real trivalent ion has no moment in its ground state, since its orbital moment, which is left out here, cancels its spin. r²SCAN also puts its one empty majority-spin 4f level at or just above the Fermi level, which closes any real gap or makes it far too narrow.", "The magnetic order is undecided, since the lowest states are too close to rank with confidence.", "Its Fermi level lies about 0.1 eV above a gap of about 0.4 eV, with 1 electron between them for every 12 atoms, and less than 0.1 eV below a gap of about 1.0 eV, with 1 hole between them for every 12 atoms. r²SCAN puts europium's filled 4f states too high, which often closes a gap, and then makes its magnetic order unreliable. In that functional the crystal's electrons nearly fill whole bands, so the real one may well be a semiconductor."]}, "run_times": {"relaxation_and_ground_state": ["The learned potential PET-OMat, first guess at the structure, which DFT may not use (12 atoms): 11 s on 4 vCPUs (AMD EPYC).", "r²SCAN single point, 15 runs (12 atoms, spin-polarised): from 32 s (75 k-points) to 55 s (256 k-points, light settings) on 4 vCPUs (Intel Xeon), summing to 9.9 min.", "r²SCAN single point, 8 runs (spin-polarised): from 36 s (24 atoms, 100 k-points, light settings) to 7.8 min (48 atoms, 150 k-points) on 16 vCPUs (Intel Xeon), summing to 18 min.", "r²SCAN relaxation (12 atoms, 245 k-points, spin-polarised, 5 steps): 32 s on 16 vCPUs (Intel Xeon).", "r²SCAN single point with band energies, 2 runs (12 atoms, 600 k-points, spin-polarised): 44 s (bands at 22 k-points) and 68 s (bands at 231 k-points) on 16 vCPUs (Intel Xeon).", "Together these used 6.1 vCPU-hours."]}}